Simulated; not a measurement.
{"formula": "Rb4Ge(P2S6)2", "space_group": "C2/c", "property": "relaxed structure and ground state", "method": {"name": "r²SCAN", "program": "VASP 6.6.1", "in_general": "The crystal is relaxed with density functional theory in VASP, a plane-wave PAW code, using r²SCAN, a meta-GGA functional, with spin. DFT starts from a learned potential's guess (PET-MAD or PET-OMat) where that lies near the starting structure, and from the starting structure too where the guess goes far. A few collinear magnetic orders are tried wherever a moment survives, and the relaxation keeps the starting symmetry unless such an order lowers it. All this is at 0 K, for perfectly ordered crystals, without zero-point energy, spin–orbit coupling, a Hubbard U or long-range dispersion forces. VASP gives the energies, forces and stresses, and our own optimiser moves the atoms and the cell, with the stress corrected for the finite cutoff."}, "values": {"volume_Å3_per_atom": 28.5, "density_g_per_cm3": 2.56, "formation_energy_eV_per_atom": -0.807, "cohesive_energy_eV_per_atom": 3.46, "band_gap_eV": 2.53, "least_direct_gap_eV": 2.56, "magnetic_order": "none"}, "structure": {"cell": {"a": 12.49, "b": 8.177, "c": 23.868, "beta": 100.87}, "sites": [["Rb", "8f", 0.0946, 0.0706, 0.1853], ["Rb", "8f", 0.1883, 0.481, 0.5472], ["Ge", "4e", 0, 0.524, 0.25], ["P", "8f", 0.092, 0.3018, 0.8718], ["P", "8f", 0.1455, 0.434, 0.3835], ["S", "8f", 0.0426, 0.3048, 0.4187], ["S", "8f", 0.0648, 0.3433, 0.6821], ["S", "8f", 0.0691, 0.2197, 0.9456], ["S", "8f", 0.1386, 0.3682, 0.294], ["S", "8f", 0.1852, 0.1766, 0.8282], ["S", "8f", 0.2, 0.0697, 0.5788]], "relaxed_in": "r²SCAN", "starting_structure": "a measured one from the Crystallography Open Database", "before_relaxation": {"space_group": "C2/c", "cell": {"a": 12.322, "b": 8.046, "c": 23.574, "beta": 100.62}, "sites": [["Rb", "8f", 0.0935, 0.0725, 0.1861], ["Rb", "8f", 0.1882, 0.4802, 0.5482], ["Ge", "4e", 0, 0.5259, 0.25], ["P", "8f", 0.0905, 0.2996, 0.8719], ["P", "8f", 0.146, 0.4361, 0.3837], ["S", "8f", 0.0431, 0.303, 0.4194], ["S", "8f", 0.0674, 0.343, 0.6817], ["S", "8f", 0.0683, 0.2154, 0.9465], ["S", "8f", 0.1393, 0.3682, 0.2941], ["S", "8f", 0.1826, 0.1726, 0.8266], ["S", "8f", 0.1983, 0.0642, 0.5784]]}}, "measured": ["Measured at an unlisted temperature: a = 12.322 Å, b = 8.046 Å, c = 23.574 Å and β = 100.62° (Morris et al., Journal of the American Chemical Society, 2012; COD 4119039). The relaxed volume is 4.2% larger. In the measured cell, the relaxed fractional coordinates put every atom within 0.06 Å of its measured place."], "notes_on_the_results": {"notes": ["Relaxed Rb₄Ge(P₂S₆)₂: space group C2/c, 42 atoms in the primitive cell, 28.50 Å³ per atom, 2.56 g/cm³", "Neighbours: Rb1 has 9 S at 3.28 to 4.00 Å [1 more S at 4.14 Å]. Rb2 has 10 S at 3.44 to 4.05 Å. Ge has 4 S (2 at 2.23 and 2 at 2.24 Å) [GeS₄ tetrahedron, angles 105 to 122°]. P1 and P2 have 3 S at 1.96 to 2.19 Å and 1 P at 2.26 Å. S1 has 1 P at 1.97 Å and 4 Rb (3 at 3.34 to 3.60 and 1 at 4.05 Å). S2 has 1 P at 2.16 Å, 1 Ge at 2.23 Å (P–S–Ge 96°) and 2 Rb at 3.40 and 3.99 Å. S3 and S6 have 1 P at 1.96 to 1.97 Å and 3 Rb at 3.28 to 3.89 Å. S4 has 1 P at 2.19 Å, 1 Ge at 2.24 Å (P–S–Ge 102°) and 3 Rb (1 at 3.52, 1 at 3.67 and 1 at 3.90 Å). S5 has 1 P at 1.99 Å and 4 Rb (2 at 3.48 to 3.50 and 2 at 3.94 to 4.00 Å). The shortest Rb–P distance is 3.86 Å.", "Formation energy: −0.807 eV per atom, from bcc Rb (space group Im-3m), Ge (space group Fd-3m), black P (space group Cmce; measured enthalpies usually start from red P or else from white P, which lies higher) and orthorhombic S₈ (space group Fddd).", "Magnetism: no moments survive from a start with parallel spins.", "Band gap (r²SCAN): 2.53 eV, indirect, from a point near k = (0.45, 0.02, −0.55) to Γ. At their nearest, the two edges' k-points lie 0.25 Å⁻¹ apart. The least direct gap is 2.56 eV, at Γ. Here k is in the reciprocal axes of the conventional cell."]}, "run_times": {"this_calculation": ["The learned potential PET-MAD, first guess at the structure, which DFT may not use (42 atoms): 11 s on 4 vCPUs (Intel Xeon).", "VASP, r²SCAN single point, 2 runs (42 atoms): 6.3 min (16 k-points) and 41 min (9 k-points, spin-polarised, light settings) on 16 vCPUs (AMD EPYC).", "The learned potential PET-OMat, finite-difference Hessian to precondition DFT's relaxation (42 atoms): 11 s on 4 vCPUs (Intel Xeon).", "VASP, r²SCAN relaxation (42 atoms, 9 k-points, 3 steps): 14 min on 16 vCPUs (AMD EPYC).", "VASP, r²SCAN single point with band energies (42 atoms, 9 k-points, bands at 81 k-points): 39 min on 16 vCPUs (AMD EPYC).", "Together these used 27 vCPU-hours."]}}